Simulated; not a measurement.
{"series": "Responses to fields and strains: Al0.75Sc0.25N with 1 X on cation sites and 1 O on anion sites, in a cell of 48 formula units, stress-free", "what_changes": "the element X", "about": "These values are gathered from the members' own records, and the series may have further members that aren't given here. A pair of members is compared in the methods that have both. The methods disagree on it if two put it in opposite orders, each by more than any stated margin, and it's otherwise too close to tell if one is within that margin. Signs are counted likewise. A percentage is null where the mean size is within the margin. Agreement between methods doesn't show that they're right.", "quantities": [{"quantity": "the wurtzite phase's static permittivity along c", "methods_and_checks": ["DFT, for one domain at 0 K, from structures that the learned potential PET-MAD proposed. Each functional has its own relaxations. Against measurements, the static permittivity of stress-free cells in r²SCAN+rVV10 had errors of −35 to +15% (9 values) in AlN and its alloys."], "members": [{"member": "Mg", "r²SCAN+rVV10": 12.01, "r²SCAN": 12.01, "PBEsol": 12.84, "LDA": 12.63, "HSE06": 11.91}, {"member": "Ca", "r²SCAN+rVV10": 12.23, "r²SCAN": 12.25, "PBEsol": 13.09, "LDA": 12.87, "HSE06": 12.13}, {"member": "Zn", "r²SCAN+rVV10": 11.94, "r²SCAN": 11.95, "PBEsol": 12.75, "LDA": 12.53, "HSE06": 11.84}, {"member": "Be", "r²SCAN+rVV10": 11.99, "r²SCAN": 12.0, "PBEsol": 12.84, "LDA": 12.62, "HSE06": 11.89}], "agreement": {"margin": 0.05, "all methods": {"on_each_member's_sign": {"agree": 4, "disagree": 0}, "on_each_pair's_order": {"agree": 4, "disagree": 0, "too_close_to_tell": 2}}, "r²SCAN against r²SCAN+rVV10": {"on_each_member's_sign": {"agree": 4, "disagree": 0}, "on_each_pair's_order": {"agree": 4, "disagree": 0, "too_close_to_tell": 2}, "mean_difference": 0.01, "mean_absolute_difference_as_percent_of_the_mean_size": 0.1, "mean_absolute_difference_in_changes_between_members_as_percent_of_their_mean_size": 6.7}, "PBEsol against r²SCAN+rVV10": {"on_each_member's_sign": {"agree": 4, "disagree": 0}, "on_each_pair's_order": {"agree": 4, "disagree": 0, "too_close_to_tell": 2}, "mean_difference": 0.837, "mean_absolute_difference_as_percent_of_the_mean_size": 7.0, "mean_absolute_difference_in_changes_between_members_as_percent_of_their_mean_size": 19.1}, "LDA against r²SCAN+rVV10": {"on_each_member's_sign": {"agree": 4, "disagree": 0}, "on_each_pair's_order": {"agree": 4, "disagree": 0, "too_close_to_tell": 2}, "mean_difference": 0.62, "mean_absolute_difference_as_percent_of_the_mean_size": 5.1, "mean_absolute_difference_in_changes_between_members_as_percent_of_their_mean_size": 18.0}, "HSE06 against r²SCAN+rVV10": {"on_each_member's_sign": {"agree": 4, "disagree": 0}, "on_each_pair's_order": {"agree": 4, "disagree": 0, "too_close_to_tell": 2}, "mean_difference": -0.1, "mean_absolute_difference_as_percent_of_the_mean_size": 0.8, "mean_absolute_difference_in_changes_between_members_as_percent_of_their_mean_size": 0.0}}}, {"quantity": "the wurtzite phase's e33, in C/m²", "methods_and_checks": ["DFT, for one domain at 0 K, from structures that the learned potential PET-MAD proposed. Each functional has its own relaxations. Against measurements, the constants e of stress-free cells in r²SCAN+rVV10 had errors of −13 to +24% (14 values) in AlN and its alloys."], "members": [{"member": "Mg", "r²SCAN+rVV10": 2.3, "r²SCAN": 2.22, "PBEsol": 2.42, "LDA": 2.55, "HSE06": 2.32}, {"member": "Ca", "r²SCAN+rVV10": 2.3, "r²SCAN": 2.23, "PBEsol": 2.41, "LDA": 2.54, "HSE06": 2.31}, {"member": "Zn", "r²SCAN+rVV10": 2.24, "r²SCAN": 2.16, "PBEsol": 2.34, "LDA": 2.47, "HSE06": 2.26}, {"member": "Be", "r²SCAN+rVV10": 2.27, "r²SCAN": 2.19, "PBEsol": 2.39, "LDA": 2.52, "HSE06": 2.29}], "agreement": {"margin": 0.015, "all methods": {"on_each_member's_sign": {"agree": 4, "disagree": 0}, "on_each_pair's_order": {"agree": 5, "disagree": 0, "too_close_to_tell": 1}}, "r²SCAN against r²SCAN+rVV10": {"on_each_member's_sign": {"agree": 4, "disagree": 0}, "on_each_pair's_order": {"agree": 5, "disagree": 0, "too_close_to_tell": 1}, "mean_difference": -0.0775, "mean_absolute_difference_as_percent_of_the_mean_size": 3.4, "mean_absolute_difference_in_changes_between_members_as_percent_of_their_mean_size": 14.3}, "PBEsol against r²SCAN+rVV10": {"on_each_member's_sign": {"agree": 4, "disagree": 0}, "on_each_pair's_order": {"agree": 5, "disagree": 0, "too_close_to_tell": 1}, "mean_difference": 0.113, "mean_absolute_difference_as_percent_of_the_mean_size": 4.9, "mean_absolute_difference_in_changes_between_members_as_percent_of_their_mean_size": 33.3}, "LDA against r²SCAN+rVV10": {"on_each_member's_sign": {"agree": 4, "disagree": 0}, "on_each_pair's_order": {"agree": 5, "disagree": 0, "too_close_to_tell": 1}, "mean_difference": 0.243, "mean_absolute_difference_as_percent_of_the_mean_size": 10.6, "mean_absolute_difference_in_changes_between_members_as_percent_of_their_mean_size": 33.3}, "HSE06 against r²SCAN+rVV10": {"on_each_member's_sign": {"agree": 4, "disagree": 0}, "on_each_pair's_order": {"agree": 5, "disagree": 0, "too_close_to_tell": 1}, "mean_difference": 0.0175, "mean_absolute_difference_as_percent_of_the_mean_size": 0.8, "mean_absolute_difference_in_changes_between_members_as_percent_of_their_mean_size": 14.3}}}, {"quantity": "the wurtzite phase's d33 with its plane clamped, in pm/V", "methods_and_checks": ["DFT, for one domain at 0 K, from structures that the learned potential PET-MAD proposed. Each functional has its own relaxations. Against measurements, the constants d of stress-free cells in r²SCAN+rVV10 had errors of −22 to +28% (9 values) in AlN and its alloys."], "members": [{"member": "Mg", "r²SCAN+rVV10": 9.52, "r²SCAN": 9.1, "PBEsol": 11.1, "LDA": 11.42, "HSE06": 9.67}, {"member": "Ca", "r²SCAN+rVV10": 9.53, "r²SCAN": 9.18, "PBEsol": 11.12, "LDA": 11.37, "HSE06": 9.68}, {"member": "Zn", "r²SCAN+rVV10": 9.03, "r²SCAN": 8.63, "PBEsol": 10.44, "LDA": 10.75, "HSE06": 9.18}, {"member": "Be", "r²SCAN+rVV10": 9.33, "r²SCAN": 8.91, "PBEsol": 10.92, "LDA": 11.26, "HSE06": 9.47}], "agreement": {"margin": 0.05, "all methods": {"on_each_member's_sign": {"agree": 4, "disagree": 0}, "on_each_pair's_order": {"agree": 5, "disagree": 0, "too_close_to_tell": 1}}, "r²SCAN against r²SCAN+rVV10": {"on_each_member's_sign": {"agree": 4, "disagree": 0}, "on_each_pair's_order": {"agree": 5, "disagree": 0, "too_close_to_tell": 1}, "mean_difference": -0.397, "mean_absolute_difference_as_percent_of_the_mean_size": 4.3, "mean_absolute_difference_in_changes_between_members_as_percent_of_their_mean_size": 13.6}, "PBEsol against r²SCAN+rVV10": {"on_each_member's_sign": {"agree": 4, "disagree": 0}, "on_each_pair's_order": {"agree": 5, "disagree": 0, "too_close_to_tell": 1}, "mean_difference": 1.54, "mean_absolute_difference_as_percent_of_the_mean_size": 16.5, "mean_absolute_difference_in_changes_between_members_as_percent_of_their_mean_size": 32.5}, "LDA against r²SCAN+rVV10": {"on_each_member's_sign": {"agree": 4, "disagree": 0}, "on_each_pair's_order": {"agree": 5, "disagree": 0, "too_close_to_tell": 1}, "mean_difference": 1.85, "mean_absolute_difference_as_percent_of_the_mean_size": 19.8, "mean_absolute_difference_in_changes_between_members_as_percent_of_their_mean_size": 40.8}, "HSE06 against r²SCAN+rVV10": {"on_each_member's_sign": {"agree": 4, "disagree": 0}, "on_each_pair's_order": {"agree": 5, "disagree": 0, "too_close_to_tell": 1}, "mean_difference": 0.148, "mean_absolute_difference_as_percent_of_the_mean_size": 1.6, "mean_absolute_difference_in_changes_between_members_as_percent_of_their_mean_size": 1.8}}}, {"quantity": "the wurtzite phase's thickness coupling kt², in %", "methods_and_checks": ["DFT, for one domain at 0 K, from structures that the learned potential PET-MAD proposed. Each functional has its own relaxations. Against measurements, the coupling of stress-free cells in r²SCAN+rVV10 had errors of −4 to +94% (7 values) in AlN and its alloys."], "members": [{"member": "Mg", "r²SCAN+rVV10": 17.1, "r²SCAN": 16.0, "PBEsol": 19.1, "LDA": 20.7, "HSE06": 17.5}, {"member": "Ca", "r²SCAN+rVV10": 16.8, "r²SCAN": 15.8, "PBEsol": 18.8, "LDA": 20.2, "HSE06": 17.2}, {"member": "Zn", "r²SCAN+rVV10": 16.1, "r²SCAN": 15.0, "PBEsol": 17.8, "LDA": 19.3, "HSE06": 16.5}, {"member": "Be", "r²SCAN+rVV10": 16.6, "r²SCAN": 15.5, "PBEsol": 18.7, "LDA": 20.3, "HSE06": 17.1}], "agreement": {"margin": 0.15, "all methods": {"on_each_member's_sign": {"agree": 4, "disagree": 0}, "on_each_pair's_order": {"agree": 5, "disagree": 0, "too_close_to_tell": 1}}, "r²SCAN against r²SCAN+rVV10": {"on_each_member's_sign": {"agree": 4, "disagree": 0}, "on_each_pair's_order": {"agree": 6, "disagree": 0}, "mean_difference": -1.08, "mean_absolute_difference_as_percent_of_the_mean_size": 6.5, "mean_absolute_difference_in_changes_between_members_as_percent_of_their_mean_size": 9.4}, "PBEsol against r²SCAN+rVV10": {"on_each_member's_sign": {"agree": 4, "disagree": 0}, "on_each_pair's_order": {"agree": 5, "disagree": 0, "too_close_to_tell": 1}, "mean_difference": 1.95, "mean_absolute_difference_as_percent_of_the_mean_size": 11.7, "mean_absolute_difference_in_changes_between_members_as_percent_of_their_mean_size": 37.5}, "LDA against r²SCAN+rVV10": {"on_each_member's_sign": {"agree": 4, "disagree": 0}, "on_each_pair's_order": {"agree": 5, "disagree": 0, "too_close_to_tell": 1}, "mean_difference": 3.47, "mean_absolute_difference_as_percent_of_the_mean_size": 20.9, "mean_absolute_difference_in_changes_between_members_as_percent_of_their_mean_size": 53.1}, "HSE06 against r²SCAN+rVV10": {"on_each_member's_sign": {"agree": 4, "disagree": 0}, "on_each_pair's_order": {"agree": 5, "disagree": 0, "too_close_to_tell": 1}, "mean_difference": 0.425, "mean_absolute_difference_as_percent_of_the_mean_size": 2.6, "mean_absolute_difference_in_changes_between_members_as_percent_of_their_mean_size": 9.4}}}, {"quantity": "the wurtzite phase's C33, in GPa", "methods_and_checks": ["DFT, for one domain at 0 K, from structures that the learned potential PET-MAD proposed. Each functional has its own relaxations. Against measurements, the stiffness of stress-free cells in r²SCAN+rVV10 had errors of −16 to +14% (19 values) in AlN and its alloys."], "members": [{"member": "Mg", "r²SCAN+rVV10": 242.0, "r²SCAN": 244.0, "PBEsol": 218.0, "LDA": 223.0, "HSE06": 240.0}, {"member": "Ca", "r²SCAN+rVV10": 241.0, "r²SCAN": 242.0, "PBEsol": 217.0, "LDA": 223.0, "HSE06": 239.0}, {"member": "Zn", "r²SCAN+rVV10": 248.0, "r²SCAN": 250.0, "PBEsol": 225.0, "LDA": 230.0, "HSE06": 246.0}, {"member": "Be", "r²SCAN+rVV10": 243.0, "r²SCAN": 246.0, "PBEsol": 219.0, "LDA": 224.0, "HSE06": 241.0}], "agreement": {"margin": 1.5, "all methods": {"on_each_member's_sign": {"agree": 4, "disagree": 0}, "on_each_pair's_order": {"agree": 3, "disagree": 0, "too_close_to_tell": 3}}, "r²SCAN against r²SCAN+rVV10": {"on_each_member's_sign": {"agree": 4, "disagree": 0}, "on_each_pair's_order": {"agree": 4, "disagree": 0, "too_close_to_tell": 2}, "mean_difference": 2.0, "mean_absolute_difference_as_percent_of_the_mean_size": 0.8, "mean_absolute_difference_in_changes_between_members_as_percent_of_their_mean_size": 27.3}, "PBEsol against r²SCAN+rVV10": {"on_each_member's_sign": {"agree": 4, "disagree": 0}, "on_each_pair's_order": {"agree": 4, "disagree": 0, "too_close_to_tell": 2}, "mean_difference": -23.8, "mean_absolute_difference_as_percent_of_the_mean_size": 9.8, "mean_absolute_difference_in_changes_between_members_as_percent_of_their_mean_size": 13.6}, "LDA against r²SCAN+rVV10": {"on_each_member's_sign": {"agree": 4, "disagree": 0}, "on_each_pair's_order": {"agree": 3, "disagree": 0, "too_close_to_tell": 3}, "mean_difference": -18.5, "mean_absolute_difference_as_percent_of_the_mean_size": 7.6, "mean_absolute_difference_in_changes_between_members_as_percent_of_their_mean_size": 18.2}, "HSE06 against r²SCAN+rVV10": {"on_each_member's_sign": {"agree": 4, "disagree": 0}, "on_each_pair's_order": {"agree": 4, "disagree": 0, "too_close_to_tell": 2}, "mean_difference": -2.0, "mean_absolute_difference_as_percent_of_the_mean_size": 0.8, "mean_absolute_difference_in_changes_between_members_as_percent_of_their_mean_size": 0.0}}}]}